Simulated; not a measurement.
{"formula": "Na2Zn(OH)4", "space_group": "P2_1/c", "property": "surface energy and band edges", "of": {"face": "(0 1 0)", "termination": "H, with O at 0.70 Å, OH2 at 0.81 Å, Na at 1.04 Å and OH at 1.76 Å beneath it as cut"}, "method": {"name": "r²SCAN on a slab, with HSE06 for the band edges that are marked so", "program": "dft", "known_error": "In our tests on ten faces, ionisation energies were on average 0.4 eV off in HSE06 and 0.8 in r²SCAN, and up to 1.1 and 1.7 too low (MgO), and seven faces' affinities 0.3 and 0.4 eV off on average, and up to 0.9 and 1.2; the surface energy is untested."}, "notes": ["The band edges are the crystal's own, and leave out the face's states in the gap.", "The cut isn't flat, but goes round some atoms.", "The cut breaks 12.3 Na–O (2.34 to 2.67 Å) and 3.1 Zn–O (1.96 Å) bonds per nm², besides 3.1 H···O (1.88 Å) hydrogen bonds, for the two new faces together.", "The slab is bare and stoichiometric. A learned potential (PET-OMat) chose its cut and starting positions, from which r²SCAN relaxed it, with its middle held. A reconstruction may have been missed.", "The remaining notes are on the crystal's structure and ground state.", "The gap in r²SCAN is typically 20 to 30% too narrow, by our tests."], "caution": "The crystal's structure or ground state is in some doubt; see the notes after the results.", "structure": {"cell": {"a": 7.775, "b": 6.411, "c": 10.917, "beta": 129.75}, "sites": [["Na", "4e", 0.0084, 0.0607, 0.2825], ["Na", "4e", 0.4852, 0.75, 0.9932], ["Zn", "4e", 0.1845, 0.246, 0.6319], ["O", "4e", 0.1291, 0.7338, 0.9456], ["O", "4e", 0.182, 0.174, 0.9603], ["O", "4e", 0.3283, 0.0228, 0.2895], ["O", "4e", 0.3259, -0.0076, 0.7593], ["H", "4e", 0.2092, 0.6724, 0.0503], ["H", "4e", 0.1827, 0.0233, 0.973], ["H", "4e", 0.2673, 0.602, 0.7253], ["H", "4e", 0.4526, 0.5283, 0.2628]], "relaxed_in": "r²SCAN", "starting_structure": "a measured one from the Crystallography Open Database", "slab": {"atoms": 132, "thickness_A": 19.2, "surface_cell": {"a": 7.77, "b": 8.43, "gamma": 84.6}}}, "values": {"surface_energy_J_per_m2": 0.47, "ionisation_energy_eV": 5.83, "electron_affinity_eV": 1.88, "ionisation_energy_hse06_eV": 6.72, "electron_affinity_hse06_eV": 1.51, "gap_at_face_eV": 3.58, "filled_surface_states_above_valence_top_eV": 0.37, "tensile_surface_stress_averaged_over_directions_N_per_m": -0.2, "outer_atoms_move_out_from_slab_middle_A": {"H": 0.03}}, "ground_state": {"method": "r²SCAN", "program": "dft", "energy_above_hull_meV_per_atom": 0, "magnetic_order": "none"}, "notes_on_the_results": {"notes": ["Another cut of this face gives 0.46 J/m².", "The remaining notes are on the crystal's structure and ground state.", "Its volume ends 5% smaller than in the measured structure from which it began, which is beyond the usual error."]}, "run_times": {"this_property": ["The learned potential PET-OMat, first guess at the structure, which DFT may not use (44 atoms): 12 s on 4 vCPUs (Intel Xeon).", "The learned potential PET-OMat, screening and relaxations of candidate slabs, 5 runs: from 3.1 min (at most 128 atoms, 1 face) to 19 min (at most 200 atoms, 8 faces) on 16 vCPUs, summing to 36 min.", "r²SCAN relaxation in a fixed cell, 8 runs (cell with vacuum): from 31 s (88 atoms, 6 k-points, 6 steps) to 87 s (132 atoms, 9 k-points, 5 steps) on 16 vCPUs (Intel Xeon), summing to 6.6 min.", "r²SCAN single point, 15 runs: from 11 s (44 atoms, 36 k-points) to 73 s (132 atoms, 12 k-points, cell with vacuum) on 16 vCPUs, summing to 7.0 min.", "r²SCAN single point with band energies, 4 runs (132 atoms, cell with vacuum): from 79 s (9 k-points, bands at 20 k-points) to 1.8 min (12 k-points, bands at 16 k-points) on 16 vCPUs (Intel Xeon), summing to 6.2 min.", "r²SCAN single point with band energies, 2 runs (44 atoms, bands at 1 k-point): 19 s (18 k-points) and 21 s (16 k-points) on 4 vCPUs (Intel Xeon).", "HSE06 single point with band energies (44 atoms, 18 k-points, bands at 2 k-points): 36 s on 16 vCPUs (Intel Xeon).", "HSE06 single point, 4 runs (88 atoms, 4 k-points, cell with vacuum): 74 s to 2.4 min each on 16 vCPUs (Intel Xeon), summing to 6.4 min.", "Together these used 17 vCPU-hours.", "These runs were for 4 cuts of its faces together."]}}